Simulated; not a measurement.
{"formula": "BaSi4O9", "space_group": "P321", "property": "surface energy and band edges", "of": {"face": "(1 0 -1 0)", "terminations": ["2 O, with O at 0.64 Å beneath it as cut", "O, with SiO at 0.29 Å beneath it as cut"]}, "method": {"name": "r²SCAN on a slab, with HSE06 for the band edges that are marked so", "program": "dft", "known_error": "In our tests on ten faces, ionisation energies were on average 0.4 eV off in HSE06 and 0.8 in r²SCAN, and up to 1.1 and 1.7 too low (MgO), and seven faces' affinities 0.3 and 0.4 eV off on average, and up to 0.9 and 1.2; the surface energy is untested."}, "notes": ["The cut parts groups that share a corner in the crystal, and leaves the bridging O on only one of them. Such a face may bond again in a way that wasn't found, and lie much lower.", "The band edges are the crystal's own, and leave out the face's states in the gap, which either side may hold.", "The cut breaks 7.9 Ba–O (2.79 to 2.98 Å) and 7.9 Si–O (1.62 to 1.77 Å) bonds per nm², for the two new faces together.", "The slab's two sides differ, so its energy and stress are their means, and any pair of numbers is in the order of the terminations.", "The slab is bare and stoichiometric. A learned potential (PET-OMat) chose its cut and starting positions, from which r²SCAN relaxed it, with its middle held. A reconstruction may have been missed.", "The remaining notes are on the crystal's structure and ground state.", "The measured crystal that matches it was made under high pressure, and may be only metastable at normal pressure.", "A real form can lie above another if it is made at high pressure or temperature. DFT can also misrank two forms, as r²SCAN puts rutile above anatase, and hcp Co above bcc.", "The gap in r²SCAN is typically 20 to 30% too narrow, by our tests."], "caution": "Some of these results are doubtful; see the notes after them.", "structure": {"cell": {"a": 11.266, "c": 4.487}, "sites": [["Ba", "3e", 0.3343, 0, 0], ["Si", "1a", 0, 0, 0], ["Si", "2d", "1/3", "2/3", 0.9032], ["Si", "3f", 0.8188, 0, 0.5], ["Si", "6g", 0.1477, 0.6649, 0.4125], ["O", "3f", 0.5289, 0, 0.5], ["O", "6g", 0.0713, 0.1491, 0.7657], ["O", "6g", 0.1114, 0.7863, 0.33], ["O", "6g", 0.186, 0.6018, 0.1308], ["O", "6g", 0.2586, 0.7406, 0.6759]], "relaxed_in": "r²SCAN", "starting_structure": "a measured one from the Crystallography Open Database", "slab": {"atoms": 126, "thickness_A": 29.3, "surface_cell": {"a": 4.49, "b": 11.27, "gamma": 90.0}}}, "values": {"mean_surface_energy_J_per_m2": 1.5, "ionisation_energy_eV": [7.87, 8.25], "electron_affinity_eV": [2.55, 2.93], "ionisation_energy_hse06_eV": [8.7, 9.09], "electron_affinity_hse06_eV": [2.25, 2.63], "filled_surface_states_above_valence_top_eV": 1.17, "empty_surface_states_below_conduction_bottom_eV": 0.56, "mean_tensile_surface_stress_averaged_over_directions_N_per_m": 0.5, "outer_atoms_move_out_from_slab_middle_A": [{"O": {"least": 0.07, "greatest": 0.33}}, {"O": -0.68}]}, "ground_state": {"method": "r²SCAN", "program": "dft", "energy_above_hull_meV_per_atom": 30, "magnetic_order": "none"}, "notes_on_the_results": {"notes": ["Relaxing forms new Si–O bonds of 1.73 Å in place of severed ones.", "It moves O atoms by up to 1.1 Å, so the values are of a face that has rearranged, and may no longer end as it was cut.", "The face's states suggest that broken Si–O bonds are left dangling, and a face that rebonds can have a far lower energy and other band edges.", "The remaining notes are on the crystal's structure and ground state.", "The crystal's relaxation began in space group P3 with 42 atoms in the primitive cell, and ended within 0.03 Å of the higher symmetry of space group P321.", "Another structure of this formula, one from the Materials Project in space group P-6c2, lies 21 meV per atom below the crystal."]}, "run_times": {"this_property": ["The learned potential PET-OMat, first guess at the structure, which DFT may not use (42 atoms): 13 s on 4 vCPUs (Intel Xeon).", "The learned potential PET-OMat, screening and relaxations of candidate slabs, 7 runs: from 9 s (at most 128 atoms) to 9.7 min (at most 200 atoms, 5 faces) on 16 vCPUs, summing to 37 min.", "r²SCAN single point, 24 runs: from 23 s (84 atoms, 6 k-points, cell with vacuum) to 19 min (252 atoms, 20 k-points, cell with vacuum) on 16 vCPUs (AMD EPYC), summing to 2.1 h.", "r²SCAN single point, 5 runs (42 atoms): from 30 s (24 k-points) to 52 s (50 k-points) on 4 vCPUs (AMD EPYC), summing to 3.1 min.", "r²SCAN relaxation in a fixed cell, 5 runs (cell with vacuum): from 46 s (84 atoms, 8 k-points, 7 steps) to 14 min (210 atoms, 12 k-points, 11 steps) on 16 vCPUs (AMD EPYC), summing to 24 min.", "r²SCAN single point with band energies, 2 runs (cell with vacuum): 3.4 min (126 atoms, 10 k-points, bands at 26 k-points) and 17 min (210 atoms, 25 k-points, bands at 14 k-points) on 16 vCPUs (AMD EPYC).", "r²SCAN single point with band energies (42 atoms, 20 k-points, bands at 1 k-point): 20 s on 4 vCPUs (AMD EPYC).", "HSE06 single point with band energies (42 atoms, 20 k-points, bands at 1 k-point): 47 s on 16 vCPUs (AMD EPYC).", "HSE06 single point (84 atoms, 6 k-points, cell with vacuum): 22 min on 16 vCPUs (AMD EPYC).", "HSE06 single point (126 atoms, 4 k-points, cell with vacuum): 97 min on 32 vCPUs (AMD EPYC).", "Together these used 113 vCPU-hours.", "These runs were for 8 cuts of its faces together."]}}